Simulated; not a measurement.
{"formula": "Mn3RhN", "space_group": "Pm-3m", "property": "phonon-limited electrical resistivity", "method": {"name": "Harmonic phonons and their coupling to each spin's electrons by linear response in PBEsol, without spin–orbit coupling, and then the Boltzmann equation with the spins held in the ground state's order, whose result our own script scales to the converged plasma energies", "program": "dft", "known_error": "It leaves out magnons and disorder of the spins, and in our tests it gave 0.24 to 0.79 times the measured resistivities of seven magnets that are ordered at 300 K, and Fe's current a polarisation of 21%, against 77% measured in a film (arXiv:2412.20531)."}, "notes": ["The mesh of phonons stands for a supercell 11 Å wide.", "The resistivity that is given without an axis is the inverse of the conductivity's mean over directions, any mean free path is a mean too, and each plasma energy a root mean square.", "Magnons and disorder of the spins are left out. They add to the resistivity and mix the two spins' currents, the more so the nearer the ordering temperature is, which isn't calculated here.", "A magnet's phonons are interpolated plainly, with no correction from the mesh for the Fermi surface, which can put λ a fifth or more off.", "These numbers are for spins that are held in order, which can itself make directions differ. If the real crystal orders only below 300 K, or not at all, then at 300 K its current isn't polarised, and any disordered moments may scatter more than the phonons do.", "It's in PBEsol since the DFT code's linear response in r²SCAN doesn't take magnets.", "The remaining notes are on the crystal's structure and ground state.", "r²SCAN can give a metal moments that are too large, or that the real one lacks, and can choose the wrong order.", "r²SCAN's large moments on Mn made several metals' volumes over 5% too large in our tests."], "caution": "The crystal's structure or ground state is in some doubt; see the notes after the results.", "values": {"resistivity_300K_microohm_cm": 42, "resistivity_by_axis_300K_microohm_cm": {"a": 34, "c": 84}, "current_weighted_mean_free_path_300K_nm": 3.6, "size_of_the_currents_spin_polarisation_percent": 0, "carriers_by_spin": {"each": {"plasma_energy_eV": 2.2, "states_at_fermi_level_per_eV_per_atom": 0.29, "electron_phonon_coupling_lambda": 0.36, "transport_electron_phonon_coupling": 0.39}}}, "structure": {"cell": {"a": 3.927}, "sites": [["Mn", "3c", 0, 0.5, 0.5], ["Rh", "1a", 0, 0, 0], ["N", "1b", 0.5, 0.5, 0.5]], "relaxed_in": "r²SCAN", "starting_structure": "a measured one from the Crystallography Open Database"}, "ground_state": {"method": "r²SCAN", "program": "dft", "energy_above_hull_meV_per_atom": 0, "magnetic_order": "antiferromagnetic"}, "notes_on_the_results": {"notes": ["The values aren't for the structure given, but for the one to which it relaxes again in PBEsol, where its volume is 10.1% smaller and its space group becomes P-4m2. The moments within its atoms' spheres are 33% below the ground state's. Any axes are those of the new cell.", "The two spins conduct alike along every direction, so the current isn't polarised.", "Any mean free path isn't scaled to the converged plasma energies, and its convergence wasn't checked. With an eighth of the points on the mesh for the Fermi surface, the resistivity differs by up to 4%. For any spin that carries much of the current, the full mesh's density of states is within 3% of the converged one. The phonons' own mesh wasn't refined. At q = (0.5, 0, 0), q = (0.5, 0, 0.25), q = (0.5, 0.5, 0) and q = (0.5, 0.5, 0.25) in the reciprocal axes of the cell that it relaxes to, in another space group, where a distortion would double the magnetic cell, the phonons are merely interpolated, so an instability there could be missed.", "In PBEsol the crystal relaxed again into space group P-4m2, with a volume 10% smaller than the ground state's. So a difference from a value for the structure given may be partly the structure's.", "The remaining notes are on the crystal's structure and ground state.", "Learned potentials relaxed some other structures of this formula and put them higher, and DFT didn't calculate them, so one may still be lower.", "In its magnetic order, a distortion strains the crystal by up to 1.2% and shifts atoms by up to 0.06 Å, which is averaged out in the structure that is given."]}, "run_times": {"this_property": ["PBEsol single point, 2 runs (10 atoms, spin-polarised): 9 s (64 k-points) and 47 s (810 k-points) on 4 vCPUs (AMD EPYC).", "PBEsol relaxation (10 atoms, 294 k-points, spin-polarised, 9 steps): 11 s on 16 vCPUs (AMD EPYC).", "PBEsol DFPT electron–phonon coupling with its ground state and Boltzmann resistivity (10 atoms, 486 k-points, 18-point q-mesh, 9,216-point fine k- and q-mesh, spin-polarised): 80 min on 60 vCPUs (Intel Xeon).", "Together these used 80 vCPU-hours."]}}